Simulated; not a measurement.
{"formula": "SrIn2NpF8", "space_group": "Pmmm", "property": "magnetic ground state among collinear orders", "method": {"name": "r²SCAN+U (U = 1 eV on Np)", "program": "dft", "known_error": "Our tests don't give its error for the magnetic order of a compound of Np or Pu, and it can choose the wrong order, or give one to a crystal that really has none."}, "notes": ["The moments are spins alone, and a site's is that within a sphere whose radius is about 0.4 of its atom's shortest bond.", "The values with spin–orbit coupling rest on a further run, with no atom moved and the spins started along c. All the others leave it out. A small change in an actinide's spin doesn't show that the coupling matters little.", "The moments on neptunium are the spins alone, without the orbital moment, which opposes the spin and is usually as large or larger. The real moments on neptunium, and their order, may be quite different, or they may vanish."], "caution": "Some of these results are doubtful; see the notes after them.", "structure": {"cell": {"a": 3.987, "b": 6.6, "c": 8.068}, "sites": [["Sr", "1a", 0, 0, 0], ["In", "2t", 0.5, 0.5, 0.2321], ["Np", "1c", 0, 0, 0.5], ["F", "2o", 0.5, 0.228, 0], ["F", "2p", 0.5, 0.1852, 0.5], ["F", "4u", 0, 0.1967, 0.2758]], "relaxed_in": "r²SCAN+U (U = 1 eV on Np)", "starting_structure": "a calculated one from the Alexandria database"}, "values": {"magnetic_order": "ferromagnetic", "kind_of_order_is_decided_in_this_method": false, "net_moment_μB_per_formula_unit": 3.0, "magnetisation_T": 0.16, "site_moments_μB": {"Np": 2.62}, "with_spin_orbit": {"sizes_of_spin_moments_μB": {"Np": 2.51}, "net_spin_moment_μB_per_formula_unit": 2.88}, "without_it_on_the_same_k_points": {"sizes_of_spin_moments_μB": {"Np": 2.62}, "net_spin_moment_μB_per_formula_unit": 3.0}, "list_of_orders": [{"order": "parallel spins", "energy_meV_per_magnetic_atom": 0}, {"order": "spins opposed in none of the Np–Np pairs at 3.99 Å, none at 6.60 Å and all at 8.07 Å", "energy_meV_per_magnetic_atom": 0.0}, {"order": "spins opposed in none of the Np–Np pairs at 3.99 Å, all at 6.60 Å and none at 8.07 Å", "energy_meV_per_magnetic_atom": 0.0}, {"order": "spins opposed in none of the Np–Np pairs at 3.99 Å, all at 6.60 Å and all at 8.07 Å", "energy_meV_per_magnetic_atom": 0.0}, {"order": "spins opposed in all of the Np–Np pairs at 3.99 Å, all at 6.60 Å and none at 8.07 Å", "energy_meV_per_magnetic_atom": 0.8}]}, "ground_state": {"method": "r²SCAN+U", "program": "dft", "energy_above_hull_meV_per_atom": 144}, "notes_on_the_results": {"notes": ["By their coarse meshes of k-points, the list's energies can be several meV off.", "The lowest orders that were compared lie within 1 meV per magnetic atom of each other, so in this method the crystal would order only below about 10 K, if at all, unless other pairs of spins couple more strongly.", "The magnetic order is undecided, since the lowest states are too close to rank with confidence. One of them has opposed spins and no net moment, and the values are for another.", "This is the lowest state found from nine collinear starts. The list's distances and energies, per Np, are from rougher runs with fewer k-points, on the structure relaxed from parallel spins. With the full k-points, and relaxed only where that promised a gain, the best other state lies within 0.1 meV per Np of it. In the rougher runs, an opposed order at +0.9 meV per Np has a gap in r²SCAN+U that is 0.07 eV wider than parallel spins'. The list leaves out further states, from +0.8 up.", "The electrons with a U may settle in several states, and this is the lowest that a search found in this cell."]}}